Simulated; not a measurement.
{"molecule": "Cu(OAc)2", "what": "How bis(acetato)copper ionises, takes up an electron and breaks into ions, in the gas", "formula": "C4H6CuO4", "ligands": {"OAc": "acetato"}, "about": "Each species is calculated as one molecule in vacuum, in its lowest form found. Molecules are chosen to fill series, and some have never been made.", "series": ["The ions of M(OAc)2, in the gas", "The ions of CuX2, in the gas", "Ions by the loss of OAc from M(OAc)2, in the gas", "Ions by the loss of X from CuX2, in the gas"], "method": {"program": "PySCF 2.15.1, with density fitting. Our own code converges most of its orbitals, by direct minimisation, moves the atoms, and does some of its sums in a faster order.", "structures": "Relaxed in ωB97X-D3(BJ) and def2-TZVP (def2-SVP on C and H past 12 atoms), with core potentials beyond Kr, and with diffuse s and p functions for an anion. Differences of its forces gave the harmonic vibrations. Hirshfeld's charges and spins rest on spherical, spin-restricted Hartree–Fock atoms in their ground configurations, with fractional fillings.", "search": "A neutral's shapes, conformers and spins were searched with the learned potential OrbMol-v2, and then with DFT. Each ion was relaxed in its likely spins, first in def2-SVP, from the neutral's structure, from forms that the potential proposed and, with up to 8 atoms, from stretched and bent ones. It's the lowest form that any start reached, even if its bonds changed. Other isomers weren't searched for, and may lie lower. For Cu(OAc)⁻, a low form with other bonds that the search had passed over was then tried in ωB97M-V. Whatever its spin, such a further form is given only if, with the shared terms, it's over 0.05 eV below the first in ωB97M-V, and below it in another functional too.", "energies": "Differences of single points on those structures, with all electrons and scalar relativity (X2C), in x2c-TZVPPall with diffuse s, p and d functions (on H, x2c-TZVPall with a diffuse s). Each electronic state is the lowest found in ωB97X-D3(BJ), and the other methods start from it. Open shells are unrestricted, and so is a singlet where that was found to lower it. The main method is ωB97M-V, whose VV10 term is added after convergence, and B2GP-PLYP is a double hybrid. Each species has the spin that is lowest in ωB97M-V, unless all three other functionals put another lower. PBE0, and r²SCAN more so, tend to spread a hole or an extra electron too widely, which makes such ions too stable. An anion counts only if it holds its electron, in ωB97M-V and at its own structure, since the energy of one that doesn't depends on the basis.", "shared_terms": "Every method's value includes the same spin–orbit shift, from two-component X2C with Boettger's screening, in a split-valence basis, with 30% exact and 70% non-collinear Slater exchange, whose spin part is scaled where a transition metal's spin would otherwise change. In tests that scaling itself lowered a state by up to 0.14 eV (2% of an ionisation energy), and which states had it isn't recorded. The shift can also miss much of a degenerate level's lowering, which matters most in small radicals of heavy metals. Adiabatic values and thresholds are for 0 K, with the same unscaled zero-point energies. Vertical ones have none. An affinity is positive where the anion lies below the neutral.", "neutrals_whose_search_was_refined_in_PBE0-D3(BJ)_in_dft": ["Cu(OAc)2", "Cu(OAc)", "OAc"]}, "checks_against_measurements": ["On 24 measured vertical ionisation energies of transition metals' compounds (d⁰ and d¹⁰ halides and oxides, metallocenes and two carbonyls), ωB97M-V is off by a mean of 0.22 eV (2.3%), which passes the limit of 5% that was set beforehand, as do its trends. It had no case like this one, so this counts as unchecked.", "On 23 measured adiabatic ionisation energies of transition metals' compounds (small oxides, carbonyls, Cp compounds and three monofluorides), ωB97M-V is off by a mean of 0.22 eV (2.9%), which passes the limit of 5% that was set beforehand, as do its trends. It had no case like this one, so this counts as unchecked.", "On 36 measured adiabatic electron affinities of transition metals' compounds (mostly oxides and carbonyls, with only two halides), ωB97M-V is off by a mean of 0.20 eV (9.8%), which passes the limit of 12% that was set beforehand, as do its trends. It had no case like this one, so this counts as unchecked.", "On 14 measured vertical detachment energies (two thirds of them of metal halides' closed-shell anions), ωB97M-V is off by a mean of 0.13 eV (2.7%), but that is too few to judge. It gave no value for 1 more. Its mean signed error is -2.0%, and its largest is 0.22 eV. Its differences between related molecules are 17% off, and 5 of the 5 that are clearly not zero have the right sign. The other methods' mean errors are PBE0-D3(BJ) 11.1% on 14, r²SCAN-D4 15.0% on 14, B2GP-PLYP-D3(BJ) 5.4% on 14, CCSD(T) 1.2% on 14.", "On 16 measured thresholds of dissociative ionisation (of halomethanes, three hydrides and three carbonyls), ωB97M-V is off by a mean of 0.25 eV (2.1%), which passes the limit of 3% that was set beforehand, as do its trends. It had no case like this one, so this counts as unchecked.", "Vertical affinities and the other thresholds have no check of their own."], "check_of_the_search": "120 of these molecules, of up to 25 atoms, were drawn at random and calculated again from other starts, with twice the search. Of 63 main-group ones, 59 kept their ionisation energies and adiabatic affinity within 0.05 eV (about 0.5% of an ionisation energy), and in 1 a value changed by over 0.2 eV or only one search found the ion. Of 57 with a transition metal, 54 kept their ionisation energies and adiabatic affinity within 0.05 eV (about 0.5% of an ionisation energy), and in none a value changed by over 0.2 eV or only one search found the ion.", "check_in_a_second_code": "Psi4 1.11 repeated ωB97M-V's single points for 56 small molecules drawn at random, from its own first guess and with no search for the electronic state. Of 99 adiabatic ionisation energies and affinities, 88 agree within 0.02 eV (about 0.2% of an ionisation energy, or 1% of an affinity), and 9 differ by over 0.1 eV. In 8 of those Psi4's total energies are the higher, as they would be if it stopped in a higher state. The median difference is 0.3 meV. ", "doubts": ["Some of these results are doubtful; see the notes after them."], "ionisation": {"vertical_ionisation_energy": {"eV": {"ωB97M-V": 9.82, "PBE0-D3(BJ)": 9.51, "r²SCAN-D4": 8.82, "B2GP-PLYP-D3(BJ)": 9.04}, "agreement": "They agree on its sign, and span 1.00 eV (10% of ωB97M-V's).", "of_which_eV": {"spin–orbit": 0.0}}, "adiabatic_ionisation_energy": {"eV": {"ωB97M-V": 9.26, "PBE0-D3(BJ)": 8.98, "r²SCAN-D4": 8.37, "B2GP-PLYP-D3(BJ)": 8.72}, "agreement": "They agree on its sign, and span 0.89 eV (10% of ωB97M-V's).", "of_which_eV": {"zero-point": 0.02, "spin–orbit": 0.0}}, "the_ion's_relaxation_from_the_neutral's_structure_in_ωB97M-V_eV": -0.58, "the_orbital_that_is_emptied_in_ωB97M-V": {"percent_on": {"O 2p": 61, "Cu 3d": 35}, "rms_radius_Å": 1.6, "note": "One of the two states is a broken-symmetry singlet, which can make this orbital too local.", "without_that_electron_it_is_a": "singlet"}}, "attachment": {"vertical_electron_affinity": {"eV": {"ωB97M-V": 1.01, "PBE0-D3(BJ)": 0.87, "r²SCAN-D4": 0.82, "B2GP-PLYP-D3(BJ)": 1.61}, "agreement": "They agree on its sign, and span 0.79 eV (78% of ωB97M-V's).", "of_which_eV": {"spin–orbit": 0.0}}, "adiabatic_electron_affinity": {"the_ion_is": "rearranged", "eV": {"ωB97M-V": 2.46, "PBE0-D3(BJ)": 2.31, "r²SCAN-D4": 2.16, "B2GP-PLYP-D3(BJ)": 3.15}, "agreement": "They agree on its sign, and span 0.99 eV (40% of ωB97M-V's).", "of_which_eV": {"zero-point": 0.05, "spin–orbit": 0.0}}, "anion's_vertical_detachment_energy": {"the_ion_is": "rearranged", "eV": {"ωB97M-V": 4.04, "PBE0-D3(BJ)": 3.8, "r²SCAN-D4": 3.54, "B2GP-PLYP-D3(BJ)": 4.67}, "agreement": "They agree on its sign, and span 1.13 eV (28% of ωB97M-V's).", "of_which_eV": {"spin–orbit": -0.01}}, "the_ion's_relaxation_from_the_neutral's_structure_in_ωB97M-V_eV": -1.4, "the_extra_electron's_orbital_in_the_relaxed_anion_in_ωB97M-V": {"percent_on": {"Cu 3d": 63, "O 2p": 18, "Cu 4s": 16}, "rms_radius_Å": 1.4, "without_that_electron_it_is_a": "doublet"}, "notes": ["Cu(OAc)2⁻ has 2 stretched or broken Cu–O bonds (3.03 Å).", "A spectrum is unlikely to show the adiabatic value, since that form is so unlike the neutral, and a barrier may lie between them.", "In the search's def2-SVP, the lowest form with the neutral's bonds is a triplet 3.3 eV higher, which may not be a minimum."]}, "breaking": {"a_threshold_is": "The least energy that an electron has to bring, for two parts at rest in their lowest forms. An ion can appear later than that, since no barrier or rate of breaking is calculated, and attachment happens only at the molecule's resonances, which aren't calculated either. A negative threshold means that the step gives out energy. To break a bond into neutrals or an ion pair, an electron usually has to excite the molecule first, which can take several eV more than the energy given. Only the breaks that are listed were calculated, and another, such as one within a ligand or the loss of H2 or HX, may need less.", "breaks": [{"parts": [{"species": "Cu(OAc)", "name": "(acetato)copper", "spins": {"Cu(OAc)": "singlet", "Cu(OAc)⁺": "doublet", "Cu(OAc)⁻": "doublet"}, "in_ωB97M-V_eV": {"adiabatic ionisation energy": 8.51, "adiabatic electron affinity, to Cu(OAc)⁻ (rearranged)": 1.02}, "notes": ["Cu(OAc)⁻ has 1 stretched or broken Cu–O bond (4.08 Å).", "In the search's def2-SVP, the lowest form with the neutral's bonds is a doublet 0.1 eV higher, which may not be a minimum."]}, {"species": "OAc", "name": "the neutral radical of the acetato ligand", "spins": {"OAc": "doublet", "OAc⁺": "singlet", "OAc⁻": "singlet"}, "in_ωB97M-V_eV": {"adiabatic ionisation energy, to OAc⁺ (rearranged)": 7.61, "adiabatic electron affinity": 3.23}, "notes": ["OAc⁺ has 1 stretched or broken C–C bond (2.47 Å) and 1 new C–O contact at a bonding distance (1.56 Å).", "In the search's def2-SVP, the lowest form with the neutral's bonds is a triplet 3.3 eV higher, which may not be a minimum."]}], "thresholds": [{"bond dissociation energy at 0 K": "Cu(OAc)2 → Cu(OAc) + OAc", "eV": {"ωB97M-V": 3.61, "PBE0-D3(BJ)": 3.6, "r²SCAN-D4": 3.83, "B2GP-PLYP-D3(BJ)": 3.02}, "agreement": "They agree on its sign, and span 0.81 eV (22% of ωB97M-V's).", "of_which_eV": {"zero-point": -0.14, "spin–orbit": 0.01}}, {"dissociative ionisation": "e⁻ + Cu(OAc)2 → Cu(OAc)⁺ + OAc + 2 e⁻", "eV": {"ωB97M-V": 12.12, "PBE0-D3(BJ)": 11.89, "r²SCAN-D4": 11.86, "B2GP-PLYP-D3(BJ)": 12.24}, "agreement": "They agree on its sign, and span 0.38 eV (3% of ωB97M-V's).", "of_which_eV": {"zero-point": -0.14, "spin–orbit": 0.0}, "dissociation_energy_of_Cu(OAc)2⁺_into_these_in_ωB97M-V_eV": 2.86}, {"dissociative ionisation": "e⁻ + Cu(OAc)2 → Cu(OAc) + OAc⁺ (rearranged) + 2 e⁻", "eV": {"ωB97M-V": 11.22, "PBE0-D3(BJ)": 11.48, "r²SCAN-D4": 11.85, "B2GP-PLYP-D3(BJ)": 10.64}, "agreement": "They agree on its sign, and span 1.21 eV (11% of ωB97M-V's).", "of_which_eV": {"zero-point": -0.05, "spin–orbit": 0.01}, "dissociation_energy_of_Cu(OAc)2⁺_into_these_in_ωB97M-V_eV": 1.96}, {"dissociative attachment": "e⁻ + Cu(OAc)2 → Cu(OAc)⁻ (rearranged) + OAc", "eV": {"ωB97M-V": 2.59, "PBE0-D3(BJ)": 2.42, "r²SCAN-D4": 2.46, "B2GP-PLYP-D3(BJ)": 1.91}, "agreement": "They agree on its sign, and span 0.68 eV (26% of ωB97M-V's).", "of_which_eV": {"zero-point": -0.16, "spin–orbit": 0.0}, "dissociation_energy_of_Cu(OAc)2⁻_into_these_in_ωB97M-V_eV": 5.05}, {"dissociative attachment": "e⁻ + Cu(OAc)2 → Cu(OAc) + OAc⁻", "eV": {"ωB97M-V": 0.38, "PBE0-D3(BJ)": 0.58, "r²SCAN-D4": 0.96, "B2GP-PLYP-D3(BJ)": -0.14}, "agreement": "They disagree on its sign, and span 1.10 eV (289% of ωB97M-V's).", "of_which_eV": {"zero-point": -0.11, "spin–orbit": 0.01}, "dissociation_energy_of_Cu(OAc)2⁻_into_these_in_ωB97M-V_eV": 2.85}, {"ion pair": "e⁻ + Cu(OAc)2 → Cu(OAc)⁺ + OAc⁻ + e⁻", "eV": {"ωB97M-V": 8.89, "PBE0-D3(BJ)": 8.88, "r²SCAN-D4": 8.99, "B2GP-PLYP-D3(BJ)": 9.08}, "agreement": "They agree on its sign, and span 0.20 eV (2% of ωB97M-V's).", "of_which_eV": {"zero-point": -0.11, "spin–orbit": 0.0}}]}], "notes": ["In ωB97M-V the lowest dissociative ionisation here is e⁻ + Cu(OAc)2 → Cu(OAc) + OAc⁺ (rearranged) + 2 e⁻, at 11.22 eV. It's the lowest in the other methods too.", "Of the thresholds given, the lowest whose ion keeps its own bonds is e⁻ + Cu(OAc)2 → Cu(OAc)⁺ + OAc + 2 e⁻, at 12.12 eV.", "In ωB97M-V the lowest dissociative attachment here is e⁻ + Cu(OAc)2 → Cu(OAc) + OAc⁻, at 0.38 eV. It's the lowest in the other methods too."]}, "structures": [{"species": "Cu(OAc)2", "spin": "doublet", "⟨S²⟩_in_ωB97M-V": 0.75, "in_ωB97X-D3(BJ)": {"parts": [{"part": "Cu", "count": 1, "Hirshfeld_charge_e": 0.68, "Hirshfeld_spin": 0.67}, {"part": "OAc", "count": 2, "distances_Å": {"Cu–O": [1.98, 1.981]}, "Hirshfeld_charge_e": -0.34, "Hirshfeld_spin": 0.16}], "angles_degrees": {"O–Cu–O": [67, 113, 180]}, "zero_point_energy_eV": 2.816, "atoms_Å": "Cu 0.000 0.000 0.000; O -1.884 -0.074 -0.603; C -1.477 -0.629 -1.674; C -2.432 -1.001 -2.769; O -0.225 -0.829 -1.785; H -2.616 -0.105 -3.382; H -3.390 -1.323 -2.341; H -2.000 -1.783 -3.406; O 0.225 0.828 1.785; C 1.478 0.628 1.675; C 2.428 0.998 2.773; O 1.885 0.072 0.604; H 3.429 1.187 2.366; H 2.489 0.150 3.473; H 2.052 1.871 3.323"}}, {"species": "Cu(OAc)2⁺", "spin": "singlet", "spins_relaxed": ["singlet", "triplet", "quintet"], "electronic_energies_of_other_low_spins_over_this_one_eV": {"triplet": {"ωB97M-V": 0.67, "PBE0-D3(BJ)": 0.77, "r²SCAN-D4": 1.33, "B2GP-PLYP-D3(BJ)": 1.34}}, "starts_relaxed": {"by the learned potential": 60, "by DFT": 6}, "in_ωB97X-D3(BJ)": {"parts": [{"part": "Cu", "count": 1, "Hirshfeld_charge_e": 0.83}, {"part": "OAc", "count": 2, "distances_Å": {"Cu–O": [1.847, 1.847]}, "Hirshfeld_charge_e": 0.08}], "angles_degrees": {"O–Cu–O": [70, 110, 180]}, "zero_point_energy_eV": 2.837, "atoms_Å": "Cu 0.000 0.000 0.000; O -1.779 -0.117 -0.484; C -1.431 -0.607 -1.622; C -2.367 -0.979 -2.697; O -0.150 -0.701 -1.702; H -2.465 -0.110 -3.370; H -3.353 -1.216 -2.275; H -1.959 -1.821 -3.274; O 0.150 0.703 1.701; C 1.432 0.609 1.621; C 2.366 0.983 2.696; O 1.779 0.119 0.483; H 3.369 1.158 2.284; H 2.409 0.144 3.410; H 1.987 1.868 3.228"}}, {"species": "Cu(OAc)2⁻", "spin": "singlet", "spins_relaxed": ["singlet", "triplet"], "starts_relaxed": {"by the learned potential": 24, "by DFT": 4}, "in_ωB97X-D3(BJ)": {"parts": [{"part": "Cu", "count": 1, "Hirshfeld_charge_e": 0.31}, {"part": "OAc", "count": 2, "distances_Å": {"Cu–O": [1.878, 3.026]}, "Hirshfeld_charge_e": -0.66}], "angles_degrees": {"O–Cu–O": [48, 132, 179, 180]}, "zero_point_energy_eV": 2.764, "atoms_Å": "Cu 0.000 0.000 0.000; O -1.265 0.522 -2.699; C -1.710 -0.467 -2.111; C -2.812 -1.313 -2.755; O -1.342 -0.903 -0.954; H -2.465 -2.353 -2.860; H -3.088 -0.912 -3.740; H -3.696 -1.329 -2.098; O 1.311 -0.556 2.673; C 1.731 0.452 2.098; C 2.827 1.304 2.744; O 1.338 0.905 0.956; H 2.459 2.331 2.889; H 3.696 1.361 2.069; H 3.135 0.879 3.710"}}], "notes_on_the_results": {"doubts": ["ωB97M-V lies 0.31 eV outside the other functionals' range for the vertical ionisation energy, so the main value is unsure. In smaller compounds of transition metals where it did so, CCSD(T) usually lay towards the others.", "The double hybrid lies 0.68 eV outside the other functionals' range for the adiabatic electron affinity (and over 0.6 eV for the anion's vertical detachment energy). Either side may be wrong, as where one determinant describes a species badly.", "In ωB97M-V, Cu(OAc)2⁺ at the neutral's structure is a mixture of spins (⟨S²⟩ is 0.34, against 0.00 for a pure singlet), and no energy is corrected for that."]}, "run_times": ["ωB97X-D3(BJ) relaxations of a neutral species, with its vibrations, and its single points in four functionals and with spin–orbit coupling, and its ions at that structure, its Hartree–Fock orbitals and its dipole in small fields, in PySCF (15 atoms): 2,243 s on 8 vCPUs (AMD EPYC).", "search over the ions' shapes, conformers and spins, with the learned potential OrbMol-v2, 3 runs (7 to 15 atoms): 17 to 136 s each on 4 vCPUs (AMD EPYC).", "ωB97X-D3(BJ) relaxations of a cation, with its vibrations, and its single points in four functionals and with spin–orbit coupling, in PySCF (15 atoms): 2,251 s on 8 vCPUs (AMD EPYC).", "ωB97X-D3(BJ) relaxations of an anion, with its vibrations, and its single points in four functionals and with spin–orbit coupling, in PySCF (15 atoms): 1,599 s on 8 vCPUs (Intel Xeon).", "ωB97X-D3(BJ) relaxations of a neutral species, with its vibrations, and its single points in four functionals and with spin–orbit coupling, and its ions at that structure, its Hartree–Fock orbitals and its dipole in small fields, in PySCF, 2 runs (7 to 8 atoms): 346 to 1,061 s each on 4 vCPUs (AMD EPYC).", "ωB97X-D3(BJ) relaxations of a cation, with its vibrations, and its single points in four functionals and with spin–orbit coupling, in PySCF, 2 runs (7 to 8 atoms): 206 to 909 s each on 4 vCPUs (AMD EPYC).", "ωB97X-D3(BJ) relaxations of an anion, with its vibrations, and its single points in four functionals and with spin–orbit coupling, in PySCF, 3 runs (7 to 8 atoms): 265 to 1,304 s each on 4 vCPUs (AMD EPYC).", "a repeat of two charges' ωB97M-V single points, for the orbital between them, in PySCF (15 atoms): 209 s on 8 vCPUs (Intel Xeon)."]}